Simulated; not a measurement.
{"formula": "VRuSb", "space_group": "F-43m", "property": "piezoelectric response", "method": {"name": "r²SCAN, from the Berry phases and stresses of strained cells, the Born charges and the vibrations at Γ, at 0 K", "program": "dft", "known_error": "In our tests of r²SCAN on three crystals like wurtzite, d₃₃ was 2 to 20% from the measured one, and a soft crystal's coefficients, or those whose electrons' and atoms' parts largely cancel, can be much further off."}, "notes": ["The coefficients are the independent ones of one domain, in Voigt's notation, with x along a and y in the plane of a and b. e is for a held strain, and d for a free crystal.", "The values leave out spin–orbit coupling."], "caution": "The crystal's structure or ground state is in some doubt; see the notes after the results.", "values": {"largest_longitudinal_e_C_per_m2": 3.02, "largest_longitudinal_d_pC_per_N": 30.0, "largest_shear_d_pC_per_N": 52.0, "size_of_hydrostatic_d_pC_per_N": 0.0, "largest_longitudinal_g_mV_m_per_N": 53.0, "largest_thickness_coupling_k2_percent": 8.0, "largest_shear_thickness_coupling_k2_percent": 24.0, "largest_clamped_film_e31f_C_per_m2": 3.58, "largest_harvesting_figure_GPa": 26.6, "e_C_per_m2": {"e14": -2.61}, "d_pC_per_N": {"d14": -52.0}, "elastic_constants_GPa": {"C11": 256, "C12": 136, "C44": 50.3}}, "structure": {"cell": {"a": 6.007}, "sites": [["V", "4a", 0, 0, 0], ["Ru", "4c", 0.25, 0.25, 0.25], ["Sb", "4b", 0.5, 0.5, 0.5]], "relaxed_in": "r²SCAN", "starting_structure": "a calculated one from the Materials Project"}, "ground_state": {"method": "r²SCAN", "program": "dft", "energy_above_hull_meV_per_atom": 14, "magnetic_order": "none"}, "notes_on_the_results": {"notes": ["The longitudinal e is largest in size along [111], at −3.02 C/m². Of that, −0.83 comes from the electrons with the atoms held, and −2.19 from the atoms' shifts, to which the vibration at 239 cm⁻¹ (62% Ru and 34% Sb, by kinetic energy) gives −2.91.", "A plate's most nearly longitudinal thickness vibration has a coupling k² of up to 8.0%, with the plate's normal along [111]. Along it, the static permittivity with the cell held is 48.6, and the stiffness against stretching is 243 GPa. A shear thickness vibration's k² is up to 24.0%, with the normal along [110]. Its motion is along (x, y, z) = (0.00, 0.00, 1.00), with an e of 2.61 C/m² in size and a stiffness at zero field of 50.3 GPa. The static permittivity along that normal is 48.6.", "In a film that its substrate holds in the plane, the transverse coefficient e₃₁,f, which is the charge on its faces for a stretch in the plane, is up to 3.58 C/m² in size, with the film's normal along (x, y, z) = (0.46, 0.46, 0.76). With that normal, e₃₁,f is +3.58 C/m² for a stretch along (x, y, z) = (0.71, −0.71, 0.00), against +2.05 for one across that. Of the +3.58, +0.99 comes from the electrons with the atoms held, and +2.59 from the atoms' shifts, to which the vibration at 239 cm⁻¹ (62% Ru and 34% Sb, by kinetic energy) gives +3.46. The harvesting figure e₃₁,f²/ε is up to 26.6 GPa, with the normal along (x, y, z) = (0.48, 0.48, 0.73), where the film's relative permittivity is 54.4.", "In size, the largest longitudinal d is 30.0 pC/N, along [111]. The largest voltage coefficient g of a plate with electrodes on its faces, which is d over the free crystal's permittivity, both along its normal, is 53.0 mV m/N, along [111]. The largest shear coefficient of any cut is 52.0 pC/N in size, with the field along [001], and the shear in the plane normal to the field. The crystal isn't polar, so an equal pressure on all sides gives no polarisation.", "The remaining notes are on the crystal's structure and ground state.", "In r²SCAN, a gap as narrow as this crystal's is often half the real one, or less."]}, "run_times": {"this_property": ["r²SCAN DFPT Γ-point phonons, permittivity and Born charges with their ground state (3 atoms, 432 k-points, further k-points of its own for the field's response): 19 s on 4 vCPUs (AMD EPYC).", "r²SCAN single point with Berry-phase polarisation, 3 runs (3 atoms, 8×8×8 k-mesh): 8 to 16 s each on 4 vCPUs (AMD EPYC), summing to 39 s.", "Together these used 3.9 vCPU-minutes."]}}